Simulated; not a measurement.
{"formula": "MoSe2", "space_group": "R3m", "property": "point defect", "of": {"defect": "interstitial Se"}, "method": {"name": "r²SCAN+rVV10 supercell at one k-point, searched from several starting structures in PBEsol, corrected for its size, and set against HSE06's band edges", "program": "VASP 6.6.1, with our DFT code for the band edges and the permittivity, and pydefect 0.10.1 for the correction", "known_error": "This sort of defect wasn't checked systematically, but donors' levels deeper than 0.1 eV were 0.4 eV from measured ones on average, and anion vacancies' 0.6 eV; formation energies were 0.5 eV off for Schottky and Frenkel pairs, nearly all in halides, and a like calculation of neutral oxygen vacancies was 0.8 eV off."}, "notes": ["Charges from +4 to −2 were calculated, in a supercell of 48 atoms whose images lie 10.1 Å apart. There, at one mean-value k-point, away from Γ, VASP relaxed 30 defect structures with PBEsol, and then, with r²SCAN+rVV10, the best at each charge that the defect held. A relaxation stops, often at its first step in the second functional, once it is predicted to gain under 4 meV more in the first or 8 meV in the second, and that gain is counted. One that runs out of steps may have up to 50 meV left. The size correction (after Kumagai and Oba) uses a static permittivity of 6.9 to 16.4 by axis."], "caution": "Some of these results are doubtful; see the notes after them.", "values": {"host_band_gap_eV": 1.41, "stable_charges": [0], "transition_levels": [], "formation_energy_with_fermi_level_at_valence_band_top_eV": {"+3": 4.64, "+2": 4.13, "+1": 3.75, "0": 3.72, "-1": 5.52, "-2": 6.72}, "formation_energy_with_fermi_level_in_mid_gap_eV": 3.72, "growth_for_these_energies": {"favours_the_defect": "most", "chemical_potentials_from_elements_at_0_K_eV": {"Se": 0.0}, "in_equilibrium_with": ["elemental Se"]}, "opposite_growth": {"chemical_potentials_from_elements_at_0_K_eV": {"Se": -1.13}, "in_equilibrium_with": ["elemental Mo"], "adds_to_formation_energy_eV": 1.13}}, "structure": {"cell": {"a": 3.308, "c": 19.602}, "sites": [["Mo", "3a", 0, 0, 0], ["Se", "3a", 0, 0, 0.2489], ["Se", "3a", 0, 0, 0.4178]], "relaxed_in": "r²SCAN+rVV10", "starting_structure": "a calculated one from the Open Quantum Materials Database"}, "ground_state": {"method": "r²SCAN+rVV10", "program": "our DFT code", "energy_above_hull_meV_per_atom": 0, "magnetic_order": "none"}, "notes_on_the_results": {"notes": ["Aligned by the mean electrostatic potential, HSE06's valence-band top lies 0.22 eV below r²SCAN+rVV10's, and its conduction-band bottom 0.20 eV above r²SCAN+rVV10's, whose gap is 0.99 eV with the supercell's settings. Unless it is said below, a deep level stays put while those edges move, so its depth changes by that edge's shift.", "The defect is neutral at every Fermi level, with no level in the gap. No positive state was found to be stable in the gap (though the crossing (+1/0) lies only 0.03 eV inside the valence band). No negative state was found to be stable in the gap (though the crossing (0/−2) lies only 0.09 eV inside the conduction band).", "At a charge of 0, it has 2 Se at 2.31 Å.", "At a charge of −2 it or the atoms near it can rearrange, but the best such structure that was found misses being stable by 0.18 eV where it comes nearest: it has 6 Se at 2.58 to 2.68 Å.", "With the Fermi level at the valence-band top, the formation energy is 5.36 eV at a charge of +4. By these runs that charge is never stable, and in a larger cell the defect may not keep it.", "The size correction reaches 1.9 eV, so the energy at a charge of +3 is less sure. Only its likeliest places were calculated, so a lower one may have been missed. Only the nearest neighbours are listed, so longer bonds may be left out.", "The remaining notes are on the crystal's structure and ground state.", "At its size, the gap in r²SCAN+rVV10 is typically 20 to 40% too narrow, by our tests, and can be under half the real one."]}, "run_times": {"this_property": ["Our DFT code, r²SCAN single point, 2 runs (3 atoms): 2 s (196 k-points) and 3 s (722 k-points) on 4 vCPUs (AMD EPYC).", "Our DFT code, r²SCAN single point with band energies, 4 runs (3 atoms): from 3 s (196 k-points, bands at 19 k-points) to 4 s (432 k-points, bands at 4 k-points) on 4 vCPUs (AMD EPYC), summing to 14 s.", "Our DFT code, HSE06 single point with band energies (3 atoms, 256 k-points, bands at 4 k-points): 20 s on 16 vCPUs (AMD EPYC).", "Our DFT code, r²SCAN DFPT Γ-point phonons, permittivity and Born charges with their ground state (3 atoms, 256 k-points, 256-point k-mesh for the density and further k-points of its own for the field's response): 13 s on 4 vCPUs (AMD EPYC).", "pydefect, finite-size charge corrections, 29 runs: 2 to 4 s each on 4 vCPUs, summing to 74 s.", "Its runs, timed or not, include those on the perfect crystal, and any on an element, but not those behind its hull of competing phases."]}}